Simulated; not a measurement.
{"formula": "YAl2Ge2", "space_group": "P-3m1", "property": "surface energy and work function", "of": {"face": "(1 0 -1 2)", "termination": "Ge, with Al at 0.35 Å beneath it as cut"}, "method": {"name": "r²SCAN on a slab", "program": "dft", "known_error": "In our r²SCAN tests, work functions were 0.2 eV too low on average and up to 0.7 (37 faces of 16 crystals), and five elements' mean surface energies within 21% of measurement; compounds' are untested."}, "notes": ["The surface stress is rough: in our test on one face of a metal, it went from 0.8 to 1.9 N/m with the mesh and the thickness.", "The cut breaks 9.5 Al–Ge (2.53 to 2.55 Å), 9.5 Y–Al (3.41 Å) and 4.8 Y–Ge (3.00 Å) bonds per nm², besides 4.8 Al–Al (3.10 Å) contacts, for the two new faces together.", "The slab is bare and stoichiometric. A learned potential (PET-OMat) chose its cut and starting positions, from which r²SCAN relaxed it. A reconstruction may have been missed, and no other thickness was tried."], "structure": {"cell": {"a": 4.238, "c": 6.656}, "sites": [["Y", "1a", 0, 0, 0], ["Al", "2d", "1/3", "2/3", 0.3566], ["Ge", "2d", "1/3", "2/3", 0.7398]], "relaxed_in": "r²SCAN", "starting_structure": "a measured one from the Crystallography Open Database", "slab": {"atoms": 30, "thickness_A": 14.8, "surface_cell": {"a": 4.24, "b": 9.91, "gamma": 90.0}}}, "values": {"surface_energy_J_per_m2": 0.72, "work_function_eV": 4.16, "tensile_surface_stress_averaged_over_directions_N_per_m": 3.2, "outer_atoms_move_out_from_slab_middle_A": {"Ge": 0.02}}, "ground_state": {"method": "r²SCAN", "program": "dft", "energy_above_hull_meV_per_atom": 0, "magnetic_order": "none"}, "run_times": {"this_property": ["The learned potential PET-OMat, first guess at the structure, which DFT may not use (5 atoms): 12 s on 4 vCPUs (AMD EPYC).", "The learned potential PET-OMat, screening and relaxations of candidate slabs, 3 runs (at most 112 atoms): from 27 s (1 face) to 2.9 min (12 faces) on 16 vCPUs (AMD EPYC), summing to 4.1 min.", "r²SCAN relaxation in a fixed cell (30 atoms, 36 k-points, cell with vacuum, 5 steps): 24 s on 16 vCPUs (AMD EPYC).", "r²SCAN relaxation in a fixed cell (10 atoms, 81 k-points, cell with vacuum, 5 steps): 9 s on 4 vCPUs (Intel Xeon 6975P-C).", "r²SCAN single point (30 atoms, 78 k-points, cell with vacuum): 25 s on 16 vCPUs (AMD EPYC).", "r²SCAN single point, 3 runs: from 8 s (10 atoms, 169 k-points, cell with vacuum) to 45 s (5 atoms, 2,106 k-points) on 4 vCPUs (Intel Xeon 6975P-C), summing to 62 s.", "r²SCAN relaxation in a fixed cell, 2 runs (cell with vacuum): 30 s (40 atoms, 25 k-points, 5 steps) and 34 s (20 atoms, 54 k-points, 7 steps) on 16 vCPUs (AMD EPYC).", "r²SCAN single point, 3 runs: from 21 s (20 atoms, 117 k-points, cell with vacuum) to 35 s (40 atoms, 49 k-points, cell with vacuum) on 16 vCPUs (AMD EPYC), summing to 79 s.", "r²SCAN single point (5 atoms, 2,106 k-points): 48 s on 4 vCPUs (AMD EPYC).", "Together these used 2.1 vCPU-hours.", "These runs were for 4 cuts of its faces together."]}}